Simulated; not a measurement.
{"material": "amorphous Hf₀.₇Al₀.₃O₁.₃₅N₀.₃₄ on GaN", "family": "amorphous insulators on GaN and silicon carbide", "design": {"channel": "GaN", "host": "Hf", "guest": "Al", "share": 0.3, "nitrogen": 0.2}, "what": "band alignment of amorphous Hf₀.₇Al₀.₃O₁.₃₅N₀.₃₄ on GaN(0001)", "method": "The line-up is the mean of 10 stacks in r²SCAN, and the insulator's edges are the median of 6 vibrating cells in dielectric-dependent PBE0. All were quenched with the learned potential PET-MAD. The channel's edges are HSE06's, with spin–orbit coupling. The code is our DFT code, but for the channel's lattice and spin–orbit shift and the permittivity, which are VASP's. The interfaces are abrupt, with no interlayer. A stack has a gap if r²SCAN gives it over 0.3 eV at its one k-point. The others are averaged in, and the barriers are unsound if they are the majority. The optical permittivity is from r²SCAN in VASP.", "check_against_measurements": {"summary": "Barriers for holes were compared with 18 photoemission values from three groups, mostly of simple oxides on GaN. A change of insulator within one group's values was 0.63 eV off, against 1.03 eV for predicting no change, but among the metal oxides alone it was hardly better than predicting no change. Barriers for electrons failed the same check (1.6 eV off, no better than no change), and oxynitrides, the interface's own dipole and the other properties are unchecked.", "properties": {"barrier for holes": {"bar": "missed, with an error in a change of 0.63 eV, where 0.5 was allowed and predicting no change gives 1.03", "least_change_taken_as_resolved": "0.65 eV"}}, "failed": {"barrier for electrons": "an error in a change of 1.63 eV, against a bar of 0.50 and 1.60 for predicting no change"}}, "known_limit": "Against 12 measured cases on GaN and SiC, ten of this method's conduction edges were within about 0.8 eV, as often high as low. MgO's was about 3 eV too low, and that of an oxide of Al and Ti 1.5 eV too high. So a change in the barrier for electrons between insulators was no better than predicting none.", "caveats": ["By our own rule, a cell is partly crystallised if its cations' strongest Bragg peak is over half a perfect crystal's. Glassy ones have 0.15 to 0.4 of it, and some lie between.", "The hybrid's gaps of these glasses can miss those of real films by about 2 eV either way. Silica's is 9.9 eV against a measured 8.9 (Afanas'ev and Stesmans, 2000), and MgO's barriers on GaN are 2.3 eV for holes and 0.1 for electrons, against a measured 1.2 and 2.8 (Supardan and colleagues, 2019)."], "against_photoemission": "This very pair wasn't compared. In the check's HfO₂ on GaN, the barrier for holes is 0.31 eV above the median of 2 series of measurements (whose values span 1.3 eV). Nitrogen moves the valence edge, and this design may miss by another amount.", "percent_of_stacks_with_a_gap": 100.0, "channel_gap_ev": 3.154, "values": {"electron_barrier_ev": 1.656, "hole_barrier_ev": 0.088, "insulator_gap_ev": 4.897, "density_g_cm3": 7.747, "optical_permittivity": 4.285}, "standard_errors_of_sampling": {"electron_barrier_ev": 0.089, "hole_barrier_ev": 0.106, "insulator_gap_ev": 0.124, "density_g_cm3": 0.09, "optical_permittivity": 0.051}, "partly_crystallised_but_counted_with_the_rest": {"stacks": "0 of 10", "cells_of_the_glass": "0 of 6"}, "definitions": "The barrier for holes is the channel's valence edge less the insulator's, and that for electrons is the insulator's conduction edge less the channel's. By our own rule, the glass's valence edge passes over one filled level for every 20 anions, which in oxides usually puts it 0.2 to 0.7 eV under the highest, and with nitrogen can put it further. Its conduction edge passes over up to as many empty levels that are spread over fewer than ten atoms.", "run_times": ["r²SCAN and HSE06 on the channel's crystal in our DFT code (4 atoms): 11 s on 16 vCPUs (Intel Xeon).", "melt, quench and vibrations of the glass with PET-MAD, 6 runs (107 atoms): 1,385 to 3,462 s each on 4 vCPUs (AMD EPYC, Intel Xeon).", "r²SCAN relaxation of the glass in our DFT code, 6 runs (107 atoms): 176 to 462 s each on 16 vCPUs (AMD EPYC, Intel Xeon).", "levels of the glass in our DFT code, once with HSE06 and twice with dielectric-dependent PBE0, 6 runs (107 atoms): 370 to 725 s each on 16 vCPUs (AMD EPYC, Intel Xeon).", "melt and quench of the insulator on the channel with PET-MAD, 10 runs (291 atoms): 1,362 to 1,567 s each on 16 vCPUs (AMD EPYC).", "r²SCAN relaxation of the stack in our DFT code, 10 runs (381 atoms): 504 to 1,273 s each on 16 vCPUs (Intel Xeon)."]}